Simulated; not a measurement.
{"formula": "BaInF5", "space_group": "C2/c", "property": "band gap", "method": {"name": "HSE06, without phonons or spin–orbit coupling, but for the values that name the coupling", "program": "dft"}, "caution": "The crystal's structure or ground state is in some doubt; see the notes after the results.", "structure": {"cell": {"a": 10.047, "b": 7.243, "c": 8.423, "beta": 114.93}, "sites": [["Ba", "4e", 0, 0.4564, 0.25], ["In", "4a", 0, 0, 0], ["F", "4e", 0, 0.0667, 0.25], ["F", "8f", 0.0086, 0.2856, 0.9735], ["F", "8f", 0.2218, 0.0152, 0.613]], "relaxed_in": "r²SCAN", "starting_structure": "a calculated one from the Alexandria database"}, "values": {"band_gap_eV": 7.26, "gap_type": "direct", "valence_top_at": "Γ", "conduction_bottom_at": "Γ", "least_direct_gap_eV": 7.26, "band_gap_with_spin_orbit_eV": 7.25}, "ground_state": {"method": "r²SCAN", "program": "dft", "energy_above_hull_meV_per_atom": 69, "band_gap_eV": 6.0, "magnetic_order": "none"}, "notes_on_the_results": {"notes": ["The gap with spin–orbit coupling is HSE06's, less the 0.01 eV that the coupling takes from the gap in r²SCAN on this structure.", "The remaining notes are on the crystal's structure and ground state.", "Another structure of this formula, one from the Materials Project in space group P2_1/c, lies 48 meV per atom below the crystal."], "on_the_method": {"known_error": "In our tests on 19 halides to which it gave over 6 eV, HSE06 was 2 eV narrower than the measured gap on average."}}, "run_times": {"this_property": ["HSE06 single point with band energies (14 atoms, 18 k-points, bands at 6 k-points): 14 s on 16 vCPUs (AMD EPYC).", "r²SCAN+SOC single point with band energies (14 atoms, 45 k-points, with a search for the band edges over many further k-points): 17 s on 16 vCPUs (AMD EPYC).", "Together these used 8.3 vCPU-minutes.", "Of these, the runs added for a study of the band edges with spin–orbit coupling (methods run: r²SCAN+SOC) used 4.5 vCPU-minutes.", "A calculation may also rest on runs that weren't added for it."]}}